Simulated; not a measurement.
{"material": "HfSSe on MoSTe", "family": "stacked monolayers of transition-metal dichalcogenides", "design": {"first": "MoSTe", "second": "HfSSe"}, "method": "VASP, version 6.6.1. Each free sheet is relaxed in r²SCAN+rVV10 within its structure type, after a rough relaxation in PBEsol. Its band edges against the vacuum are HSE06's, plus the shift that spin–orbit coupling gives them in r²SCAN. A common cell of the two, strained by up to about 3% and relaxed in r²SCAN+rVV10, gives the binding energy, the spacing, and the dipole that joining makes, which is added to the free sheets' offsets.", "check_against_measurements": {"summary": "Five measured barriers for electrons, all between dichalcogenides of Mo, W or Pt, were missed by 0.07 eV on average, and the difference between two that share a sheet by 0.13 eV, against 0.29 for predicting no change. Three are differences of excitons' energies that neglect their binding, so are probably too small (Baranowski 2017, Catanzaro 2023, Zhao 2024), one is converted from a valence offset (Li 2021, with Goryca 2019's gaps), and the only one from tunnelling spectra was missed by 0.26 eV (Zhang 2025). No polar sheet, no sheet of Zr, Hf or Pd, and no gap or binding energy was checked.", "properties": {"barrier for electrons": {"bar": "missed, with only five measured junctions and four independent changes, where it asks for six of each (their error in a change was 0.13 eV, against 0.29 for predicting none)", "least_change_taken_as_resolved": "0.3 eV"}}, "failed": {"barrier for holes": "an error in a change of 1.12 eV, against a bar of 0.35 and 1.07 for predicting no change, mostly through three doubtful measurements among nine"}}, "no_result": "The electrons did not reach self-consistency.", "run_times": ["r²SCAN+rVV10 relaxation of a free sheet in VASP, on 10×10 k-points (3 atoms): 472 s on 16 vCPUs (Intel Xeon).", "r²SCAN and HSE06 bands of a free sheet in VASP, on 18×18 k-points (3 atoms): 262 s on 16 vCPUs (Intel Xeon).", "r²SCAN bands of a free sheet with spin–orbit coupling in VASP, on 36×36 k-points (3 atoms): 470 s on 16 vCPUs (Intel Xeon).", "r²SCAN+rVV10 relaxation of a free sheet in VASP, on 9×9 k-points (3 atoms): 1,118 s on 16 vCPUs (AMD EPYC).", "r²SCAN and HSE06 bands of a free sheet in VASP, on 12×12 k-points (3 atoms): 145 s on 16 vCPUs (Intel Xeon).", "r²SCAN bands of a free sheet with spin–orbit coupling in VASP, on 24×24 k-points (3 atoms): 318 s on 16 vCPUs (Intel Xeon).", "r²SCAN+rVV10 search for the stack's spacing in VASP, on 3×3 k-points (48 atoms): 3,763 s on 16 vCPUs (AMD EPYC).", "r²SCAN+rVV10 relaxation of the stack in VASP, on 3×3 k-points (48 atoms): 2,428 s on 16 vCPUs (AMD EPYC).", "a step, with no result: 7,891 s on 16 vCPUs (AMD EPYC).", "r²SCAN+rVV10 energy and dipole of the stack's upper sheet in VASP, on 3×3 k-points (21 atoms): 607 s on 16 vCPUs (AMD EPYC).", "r²SCAN+rVV10 energy and dipole of the stack's lower sheet in VASP, on 3×3 k-points (27 atoms): 779 s on 16 vCPUs (AMD EPYC)."]}